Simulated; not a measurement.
{"formula": "Sr2BiNbO6", "space_group": "Pn-3", "property": "band gap", "method": {"name": "HSE06, without phonons or spin–orbit coupling, but for the values that name the coupling", "program": "dft", "known_error": "In our tests on 25 oxides of early transition metals to which it gave 2 to 4 eV, HSE06 missed the measured gap, mostly an edge of absorption, by 0.4 eV on average, and was usually too wide."}, "notes": ["The change that spin–orbit coupling makes to the gap is from HSE06 made self-consistent with it.", "HSE06's band edges weren't searched for again with the coupling, so its gap with that may really be narrower."], "caution": "The crystal's structure or ground state is in some doubt; see the notes after the results.", "structure": {"origin_choice": 2, "cell": {"a": 8.419}, "sites": [["Sr", "2a", 0.25, 0.25, 0.25], ["Sr", "6d", 0.25, 0.75, 0.75], ["Bi", "4b", 0, 0, 0], ["Nb", "4c", 0.5, 0.5, 0.5], ["O", "24h", 0.0364, 0.5449, 0.7703]], "relaxed_in": "r²SCAN", "starting_structure": "a calculated one from the Materials Project"}, "values": {"band_gap_eV": 3.2, "gap_type": "direct", "valence_top_at": "R", "conduction_bottom_at": "R", "least_direct_gap_eV": 3.2, "band_gap_with_spin_orbit_eV": 2.63, "least_direct_gap_with_spin_orbit_eV": 2.63}, "ground_state": {"method": "r²SCAN", "program": "dft", "energy_above_hull_meV_per_atom": 78, "band_gap_eV": 2.48, "band_gap_with_spin_orbit_eV": 1.98, "magnetic_order": "none"}, "notes_on_the_results": {"notes": ["The remaining notes are on the crystal's structure and ground state.", "The ground state's band edges weren't searched for again with spin–orbit coupling, so its gap with that may be too wide."]}, "run_times": {"this_property": ["HSE06 single point with band energies (40 atoms, 3×3×3 k-mesh, bands at 3 k-points): 67 s on 32 vCPUs (Intel Xeon).", "HSE06 single point (40 atoms, 2×2×2 k-mesh): 30 s on 16 vCPUs (Intel Xeon).", "HSE06+SOC single point (40 atoms, 2×2×2 k-mesh): 1.9 min on 32 vCPUs (Intel Xeon).", "Together these used 1.7 vCPU-hours."]}}